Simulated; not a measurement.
{"formula": "TaSi2", "space_group": "P6_222", "property": "dilute substitutional solute", "of": {"solute": "Pd"}, "method": {"name": "r²SCAN supercell, relaxed in a fixed cell and corrected for its strain", "program": "dft", "known_error": "In pure non-magnetic metals, plain r²SCAN missed 22 measured heats of solution by 0.13 eV on average and up to 0.5, 32 changes of volume by 0.6 Å³ and up to 3.8, with transition metals' the worst, and 18 bindings with a vacancy by 0.07 eV and up to 0.2, and all three heats at saturation were 0.3 to 0.7 eV too high; no compound was checked."}, "notes": ["One atom of Pd took the place of one of Si or Ta in a supercell of 72 atoms that repeats every 9.6 Å, and the atoms were relaxed in the fixed cell. Each of two unlike sites was calculated.", "No site between the atoms was calculated. Each relaxation kept its starting symmetry, so a lower form with less would have been missed. Zero-point motion and the entropy of vibrations are left out.", "The values leave out spin–orbit coupling."], "values": {"replaces": "Si", "heat_of_solution_from_its_element_eV": 0.57, "chemical_potential_of_the_replaced_atom_for_that_heat_from_its_element_eV": -0.22, "heat_of_solution_at_saturation_eV": 1.48, "change_of_volume_Å3_per_solute_atom": 5.3, "strongest_binding_with_a_neighbouring_vacancy_that_is_not_rare_at_that_chemical_potential_eV": -0.04, "that_vacancy_is_of": "Si"}, "structure": {"cell": {"a": 4.78, "c": 6.555}, "sites": [["Ta", "3c", 0.5, 0, 0], ["Si", "6i", 0.1583, 0.3166, 0]], "relaxed_in": "r²SCAN", "starting_structure": "a calculated one from the Materials Project"}, "ground_state": {"method": "r²SCAN", "program": "dft", "energy_above_hull_meV_per_atom": 0, "magnetic_order": "none"}, "notes_on_the_results": {"notes": ["Its heat of solution on Si is 0.57 eV, counted from fcc Pd (space group Fm-3m, ferromagnetic in r²SCAN, unlike the real metal; the moments lower it by about 10 meV per atom). That is for the growth of the host that favours the solute most, with a chemical potential, counted from the element at 0 K, of −0.22 eV for Si, in equilibrium with solid Ta₅Si₃ from the Materials Project. It would be 0.82 eV on Ta, in the growth that favours each. So those differences aren't site preferences. In a growth in which the host is poorest in Si, the Pd prefers the site of Si to that of Ta by 0.69 eV. In a growth in which the host is poorest in Ta, the Pd prefers the site of Si to that of Ta by 0.03 eV. At saturation the heat on Si is 1.48 eV, with chemical potentials, counted from the elements at 0 K, of −0.91 eV for Pd and −0.22 eV for Si, in equilibrium with solid Ta₅Si₃ from the Materials Project and solid Pd₂Si from the Materials Project. The higher that is, the less dissolves.", "Relaxing moves the nearest atoms: 5 Si by 0.08 Å inwards on average; 5 Ta by 0.08 Å outwards on average. By the cell's stress and the host's bulk modulus, each atom of Pd would swell the crystal by 5.3 Å³, or 37% of a mean atom's volume. For the fixed cell's strain, 0.01 eV has been taken off its energy there. The Pd has next to no moment.", "Its binding energy with a vacancy of Si at 2.55 Å is −0.04 eV, so they repel. There the Pd, which is on Si, moves 0.09 Å towards the empty site. With other neighbours it is 0.40 eV for Ta at 2.73 Å, 0.32 eV for Ta at 2.60 Å, 0.19 eV for Ta at 2.83 Å and −0.31 eV for Si at 2.62 Å, and no more for the rest. Each is counted from the solute and the vacancy in cells of their own, with every cell corrected for its strain. A lone vacancy takes 1.79 eV on Si and 2.57 eV on Ta, in the growth for which the heat of solution is given. A kind that takes over 0.3 eV more than the cheapest is rare, and its binding doesn't count."]}, "run_times": {"this_property": ["Choice of a supercell: 3 s on 16 vCPUs (AMD EPYC).", "r²SCAN single point, 3 runs (9 atoms, 1,440 k-points): 17 to 19 s each on 4 vCPUs (AMD EPYC), summing to 53 s.", "r²SCAN single point, 26 runs: from 62 s (71 atoms, 18 k-points, spin-polarised) to 6.8 min (71 atoms, 180 k-points) on 16 vCPUs (AMD EPYC), summing to 67 min.", "r²SCAN relaxation in a fixed cell, 20 runs (18 k-points): from 38 s (72 atoms, 4 steps) to 1.8 min (71 atoms, 6 steps) on 16 vCPUs (AMD EPYC), summing to 20 min.", "Together these used 23 vCPU-hours.", "Its runs, timed or not, include those on the perfect crystal, but not any shared ones behind its elements' energies and its competing phases."]}}